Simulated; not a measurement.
{"series": "The Σ3 (112)[1-10] symmetric tilt boundary in fcc crystals", "what_changes": "the crystal", "about": "These values are gathered from the members' own records, and the series may have further members that aren't given here. A pair of members is compared in the methods that have both. The methods disagree on it if two put it in opposite orders, each by more than any stated margin, and it's otherwise too close to tell if one is within that margin. Signs are counted likewise. A percentage is null where the mean size is within the margin. Agreement between methods doesn't show that they're right.", "quantities": [{"quantity": "the boundary's energy, in J/m²", "methods_and_checks": [{"for": ["Ag", "Al", "Au", "Cu", "Ir", "Rh"], "about": "DFT at 0 K in the DFT code, on the lowest form that a search with potentials found, but for any that was set aside. r²SCAN relaxed it, and PBEsol and RPBE are single points, scaled to their own bulk volumes. The parted faces keep the boundary's repeat, with no larger reconstruction, and may keep part of the boundary. This sort missed its lab check, of clean boundaries in metals. The median of three of our higher-energy boundaries stood for a polycrystal. The energies were measured hot, and ours are at 0 K. Works of separation are unchecked."}, {"for": ["Co", "Ni", "Pd", "Pt"], "about": "DFT at 0 K in the DFT code, on the lowest form that a search with potentials found, but for any that was set aside. The parted faces keep the boundary's repeat, with no larger reconstruction, and may keep part of the boundary. This sort missed its lab check, of clean boundaries in metals. The median of three of our higher-energy boundaries stood for a polycrystal. The energies were measured hot, and ours are at 0 K. Works of separation are unchecked."}], "members": [{"member": "Ag", "note": "Few or none of the search's random starts led straight to this form, so a lower one may well exist. A lower candidate was set aside, since its grains had distorted to their middles or its relaxation hadn't ended. With all its atoms free, the cleaved cell's thin grains or its second boundary changed, and r²SCAN's work of separation was 1.71 J/m². So the half of it around that boundary was held, which can leave the work a few per cent high. The grains are distorted even in their middles (an atom's neighbours lie up to 0.15 Å from their places), so the two boundaries interact. ", "r²SCAN": 0.365, "PBEsol": 0.437, "RPBE": 0.291}, {"member": "Al", "r²SCAN": 0.508, "PBEsol": 0.426, "RPBE": 0.376}, {"member": "Au", "r²SCAN": 0.202, "PBEsol": 0.302, "RPBE": 0.165}, {"member": "Co"}, {"member": "Cu", "r²SCAN": 0.663, "PBEsol": 0.684, "RPBE": 0.535}, {"member": "Ir", "r²SCAN": 0.97, "PBEsol": 1.089, "RPBE": 0.906}, {"member": "Ni"}, {"member": "Pd"}, {"member": "Pt"}, {"member": "Rh", "r²SCAN": 0.969, "PBEsol": 1.089, "RPBE": 0.883}]}, {"quantity": "the work of separation, in J/m²", "methods_and_checks": [{"for": ["Ag", "Al", "Au", "Cu", "Ir", "Rh"], "about": "DFT at 0 K in the DFT code, on the lowest form that a search with potentials found, but for any that was set aside. r²SCAN relaxed it, and PBEsol and RPBE are single points, scaled to their own bulk volumes. The parted faces keep the boundary's repeat, with no larger reconstruction, and may keep part of the boundary. This sort missed its lab check, of clean boundaries in metals. The median of three of our higher-energy boundaries stood for a polycrystal. The energies were measured hot, and ours are at 0 K. Works of separation are unchecked."}, {"for": ["Co", "Ni", "Pd", "Pt"], "about": "DFT at 0 K in the DFT code, on the lowest form that a search with potentials found, but for any that was set aside. The parted faces keep the boundary's repeat, with no larger reconstruction, and may keep part of the boundary. This sort missed its lab check, of clean boundaries in metals. The median of three of our higher-energy boundaries stood for a polycrystal. The energies were measured hot, and ours are at 0 K. Works of separation are unchecked."}], "members": [{"member": "Ag", "note": "Few or none of the search's random starts led straight to this form, so a lower one may well exist. A lower candidate was set aside, since its grains had distorted to their middles or its relaxation hadn't ended. With all its atoms free, the cleaved cell's thin grains or its second boundary changed, and r²SCAN's work of separation was 1.71 J/m². So the half of it around that boundary was held, which can leave the work a few per cent high. The grains are distorted even in their middles (an atom's neighbours lie up to 0.15 Å from their places), so the two boundaries interact. ", "r²SCAN": 1.72, "PBEsol": 1.88, "RPBE": 1.0}, {"member": "Al", "r²SCAN": 1.65, "PBEsol": 1.8, "RPBE": 1.36}, {"member": "Au", "r²SCAN": 1.8, "PBEsol": 2.01, "RPBE": 1.06}, {"member": "Co"}, {"member": "Cu", "r²SCAN": 2.93, "PBEsol": 3.09, "RPBE": 2.06}, {"member": "Ir", "r²SCAN": 4.98, "PBEsol": 5.26, "RPBE": 4.06}, {"member": "Ni"}, {"member": "Pd"}, {"member": "Pt"}, {"member": "Rh", "r²SCAN": 4.25, "PBEsol": 4.57, "RPBE": 3.35}]}, {"quantity": "the excess volume, in Å³/Å²", "methods_and_checks": [{"for": ["Ag", "Al", "Au", "Cu", "Ir", "Rh"], "about": "DFT at 0 K in the DFT code, on the lowest form that a search with potentials found, but for any that was set aside. r²SCAN relaxed it, and PBEsol and RPBE are single points, scaled to their own bulk volumes. The parted faces keep the boundary's repeat, with no larger reconstruction, and may keep part of the boundary. This sort missed its lab check, of clean boundaries in metals. The median of three of our higher-energy boundaries stood for a polycrystal. The energies were measured hot, and ours are at 0 K. Works of separation are unchecked."}, {"for": ["Co", "Ni", "Pd", "Pt"], "about": "DFT at 0 K in the DFT code, on the lowest form that a search with potentials found, but for any that was set aside. The parted faces keep the boundary's repeat, with no larger reconstruction, and may keep part of the boundary. This sort missed its lab check, of clean boundaries in metals. The median of three of our higher-energy boundaries stood for a polycrystal. The energies were measured hot, and ours are at 0 K. Works of separation are unchecked."}], "members": [{"member": "Ag", "note": "Few or none of the search's random starts led straight to this form, so a lower one may well exist. A lower candidate was set aside, since its grains had distorted to their middles or its relaxation hadn't ended. With all its atoms free, the cleaved cell's thin grains or its second boundary changed, and r²SCAN's work of separation was 1.71 J/m². So the half of it around that boundary was held, which can leave the work a few per cent high. The grains are distorted even in their middles (an atom's neighbours lie up to 0.15 Å from their places), so the two boundaries interact. ", "r²SCAN": 0.14}, {"member": "Al", "r²SCAN": 0.34}, {"member": "Au", "r²SCAN": 0.23}, {"member": "Co"}, {"member": "Cu", "r²SCAN": 0.1}, {"member": "Ir", "r²SCAN": 0.23}, {"member": "Ni"}, {"member": "Pd"}, {"member": "Pt"}, {"member": "Rh", "r²SCAN": 0.21}]}]}